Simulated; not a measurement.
{"formula": "BaTbAgTe3", "space_group": "Cmcm", "property": "barrier to an ion's migration", "of": {"ion": "Ag", "charge": 1, "mechanism": "interstitial", "path": "the easiest that leads in all three directions"}, "method": {"name": "r²SCAN+rVV10 in a supercell, on paths from nudged elastic bands in the learned potential PET-OMat", "program": "Our DFT code, with UPET 0.3.1 and ASE 3.30 for the paths", "known_error": "For insulators' own interstitials we have compared only four barriers with measurements, and plain r²SCAN was 0.2 to 0.4 eV too low for F in three fluorites, and 0.06 for Ag in AgBr; the highest of those barriers is about 1.0 eV."}, "notes": ["The barrier is the least energy, above the lowest form of one isolated interstitial, at which the hops that were found join into one network in three directions. The energy to make the interstitial, its binding to other defects, and zero-point motion are left out.", "The supercell has 60 atoms and repeats every 11.4 Å, with the crystal's lattice held. The interstitial is made by adding Ag⁺, against a uniform background charge, so no polaron goes with it.", "The potential's own figures, the hops' lengths and the size corrections come from structures that the learned potential PET-OMat relaxed and DFT didn't. The potential was trained on PBE, and has no notion of charge.", "Each energy has its own size correction, for the strain between the defect and its periodic copies, which the potential finds in a cell of 240 atoms.", "The search follows a limited number of forms and hops, and can miss a lower path.", "Fixed settings of the search for hops, unless a run says otherwise: BFGS relaxes the defect's forms to 0.015 eV/Å or for 150 steps, whichever comes first. Each hop is first relaxed halfway along, in up to 5 of the roomiest ways past the atoms in between. Only hops that may bear on a barrier, and a few more, get a band, by one of those ways. Another way gets one only if its middle lies below that band's top, so a lower way can be missed. A band starts with 5 to 9 images between its ends, and has springs of 1 eV/Å² and the improved tangent. FIRE moves it to 0.3 eV/Å or for 25 steps, and then, with its top image climbing and looser limits for the others, to 0.04 eV/Å or for 80 steps. A band that passes a resting place is split there. A top image that hasn't settled is then moved on its own, by BFGS. A hop is given up if its ends relax to other places, if over 0.12 eV/Å is left on its top image, or if an atom jumps over 2.2 Å between images. In a larger cell BFGS relaxes each form and saddle to 0.01 eV/Å or for 110 steps, with a saddle kept from moving along its unstable mode, or along its band if none is found. It counts as lost there if its fastest atom's distance to one of its 4 nearest neighbours changes by over 0.3 Å. Any band still running 120 minutes into the search is stopped, and so is any relaxation at 180 minutes.", "Fixed settings of the denser bands in PET-OMat: up to 12 hops that still have no saddle, and may decide the easiest path or the barrier that was asked for, get such bands from two starts, and keep the lower. Those have 7 to 35 images between their ends, whatever number the run has set, and springs of 5 eV/Å². FIRE moves them whole for up to 250 steps, and only then do their top images climb, by BFGS. They are given up 220 minutes into the search, and in this potential the search's other two limits on time are 180 minutes longer than usual.", "Fixed settings of DFT's correction of a hop: it takes up to 10 quasi-Newton steps, which start from the potential's force constants and move no atom over 0.2 Å. They end once the next is predicted to change the energy by under 0.02 eV, or 0.06 after the last that is allowed, and that change is added. A saddle whose first forces reach 0.15 eV/Å (rms) is also tested by a step off it, if any step is left.", "The values leave out spin–orbit coupling.", "The remaining notes are on the crystal's structure and ground state.", "Tb is calculated as trivalent, with its 4f electrons held in the core, so their moment and levels are left out. Its PAW file is pslibrary's, regenerated with an added f projector that was set by agreement with VASP.", "r²SCAN+rVV10 puts Cu's and Ag's filled d levels too high, so such a compound's gap is typically 0.6 to 1.1 eV too narrow, and can close.", "With spin–orbit coupling a gap in r²SCAN+rVV10 is usually too narrow, so it needn't be nearer the real one than the gap without.", "The ground state's values with spin–orbit coupling are our DFT code's without it, plus the changes that VASP finds in r²SCAN, since our DFT code can't add it with our PAW files that hold 4f electrons in the core."], "caution": "Some of these results are doubtful; see the notes after them.", "structure": {"cell": {"a": 4.503, "b": 14.973, "c": 11.418}, "sites": [["Ag", "4c", 0, 0.4686, 0.25], ["Ba", "4c", 0, 0.755, 0.25], ["Tb", "4a", 0, 0, 0], ["Te", "4c", 0, 0.0799, 0.25], ["Te", "8f", 0, 0.3606, 0.0515]], "relaxed_in": "r²SCAN+rVV10", "starting_structure": "a calculated one from the Open Quantum Materials Database"}, "values": {"barrier_in_all_three_directions_eV": 1.25, "hops_calculated_in_DFT": [{"between": "form B and form C", "atoms_move_by_Å": [2.87, 1.44], "saddle_above_the_lowest_form_eV": 1.09}, {"between": "form A and form B", "length_Å": 2.98, "saddle_above_the_lowest_form_eV": 1.11}, {"between": "form A and form B", "atoms_move_in_step": false, "atoms_move_by_Å": [4.72, 2.16], "saddle_above_the_lowest_form_eV": 1.25}, {"between": "form A and form B", "atoms_move_in_step": false, "atoms_move_by_Å": [4.72, 2.16], "saddle_above_the_lowest_form_eV": 1.25}, {"between": "form A and form C", "atoms_move_by_Å": [3.99, 1.43], "saddle_above_the_lowest_form_eV": 1.25}, {"between": "form B and form B", "length_Å": 3.58, "saddle_above_the_lowest_form_eV": 1.51}], "neighbours_of_the_ion_that_moves_farthest": {"at_the_limiting_saddle": "2 Te at 2.64 Å and 1 Tb at 2.85 Å", "nearest_other_atom_there": "Ag at 2.97 Å", "nearest_Te_there_had_they_not_moved": "2.37 Å"}, "size_correction_in_the_barrier_eV": 0.04, "by_the_learned_potential_alone": {"barrier_in_all_three_directions_eV": 1.13, "energies_along_the_limiting_hop_without_size_correction_eV": [0.0, 0.34, 0.9, 1.09, 1.01, 0.95, 1.0, 0.88, 0.69, 0.64, 0.61], "limiting_hop_bows_by_Å": 1.7}}, "ground_state": {"method": "r²SCAN+rVV10", "program": "our DFT code", "energy_above_hull_meV_per_atom": 0, "magnetic_order_without_4f_moments": "none"}, "notes_on_the_results": {"notes": ["As the potential relaxes it, without DFT, the interstitial can rest in several forms. Form A is at (0.00, 0.19, 0.05), with 4 Te at 2.71 to 2.84 Å and 1 Tb at 3.11 Å. Form B, which is 0.59 eV higher, is at (0.00, 0.58, 0.12), with 3 Te at 2.62 to 2.77 Å, 1 more Te at 3.18 Å, 2 Tb at 3.06 Å, 1 Ba at 3.33 Å and 1 Ag at 2.63 Å. Form C, which is 0.87 eV higher, is a pair of Ag atoms 2.70 Å apart, in place of one on a site of Ag.", "For the lowest interstitial and 2 of the other saddles, DFT's energy is that of a structure which the potential relaxed and DFT didn't, since DFT's forces on it were already small. The path also needs 1 other kind of hop, with a lower saddle, which this calculation left to the potential.", "In the potential, and before any correction for the cell's size, the limiting hop has a resting place on the way, 0.14 eV below the saddle.", "On the potential's interstitial and saddle, r²SCAN+rVV10 found forces of 0.05 eV/Å (rms). Relaxing the saddle in r²SCAN+rVV10 moved atoms by up to 0.10 Å. That took 1 step for the saddle.", "Of 22 candidate hops, the potential has a finished band for 16. The search dropped 6 of the 22 beforehand, for lying over about 5 eV halfway or for sliding to another resting place. With no correction for the cell's size, it has the limiting hop's top at 1.09 eV. The lowest hops that this calculation left to the potential are one from form B to form B, in which 2 atoms move together, by 2.16 and 2.16 Å, with its top at 0.68 eV; one from form A to form A, of 3.02 Å, at 0.71 eV; one from form C to form C, in which 3 atoms move together, by 1.80, 1.44 and 1.43 Å, at 0.97 eV.", "The easiest path, which crosses the crystal along a, takes 0.72 eV, by a calculation that rests partly on structures which only the potential relaxed.", "To the potential this lattice is squeezed, with a mean pressure of 1.2 GPa, which can shift its own values.", "In the supercell the potential has 0.71 eV for the saddle that limits its own easiest path, and on the same structures, with no atom moved, a second potential, MACE-MPA-0, has 0.62 eV.", "The remaining notes are on the crystal's structure and ground state.", "The ground state's band edges weren't searched for again with spin–orbit coupling, so its gap with that may be too wide."]}, "run_times": {"this_property": ["The learned potential PET-OMat, relaxations and nudged elastic bands for an interstitial's hops, then single points of the smaller cell in MACE-MPA-0 (61 atoms, at least 16 paths, minima and saddles relaxed again with 241 atoms): 28 min on 16 vCPUs (Intel Xeon).", "The learned potential PET-OMat, finite-difference Hessian to precondition DFT's steps, 7 runs (61 atoms): 25 to 30 s each on 4 vCPUs (Intel Xeon), summing to 3.1 min.", "Our DFT code, r²SCAN+rVV10 single point, 11 runs (61 atoms, 4 k-points, charged cell): 14 to 72 s each on 16 vCPUs (AMD EPYC), summing to 6.0 min.", "Together these used 9.3 vCPU-hours."]}}